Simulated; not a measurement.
{"material": "amorphous SiO₂/largely crystalline HfO₂ with an oxide layer of 75% V and 25% Y", "family": "dipole layers between amorphous silica and largely crystalline hafnia", "design": {"dopant": "V", "codopant": "Y", "share": 25}, "added_cations_1e14_per_cm2": {"V": 5.44, "Y": 1.81}, "method": "Learned potentials made this structure. NEP89 quenched the two films, and PET-MAD relaxed them, and then, with every mass set to 25 u, melted the middle of the stack at 5000 K, held it at 3200 K for 4.5 ps, cooled it to 1400 K in 9 ps and then to 100 K, and relaxed it. r²SCAN at 500 eV (PAW, Γ point, dipole correction) then relaxed it for up to 12 steps, towards 0.12 eV/Å. Atoms tagged 0 stayed where the potentials put them, and those tagged 2 moved as one body. The undoped stacks' and crystalline oxides' values were calculated beforehand in the DFT code, with the same PAW files. A threshold shift is the vacuum step of a blank, which is the same stack with a layer of HfO₂, less this stack's.", "check_against_measurements": "This method missed its check: for six elements, differences between mean shifts were 0.32 V off, where 0.25 was allowed and predicting no change gives 0.44. That supports a large change's direction, and not its size. The other quantities are unchecked. No measured shift was compared for V. Measured with Y alone, in other stacks: −0.14 V for 0.1 nm of its oxide, and −0.22 V for 0.7 nm (Zheng et al., IEEE Transactions on Electron Devices, 2022).", "limits": "There is no silicon channel, gate metal or fixed charge, and the layer was put at the interface by hand. The potentials have no explicit long-range electrostatics. PET-MAD's energies favour large dipoles more than r²SCAN's do, so it probably exaggerates differences between layers. The slab's free faces can set its gap. The melt's height is fixed by an assumed volume for each oxide, which the added thickness mostly repeats.", "note": "This is one small glass. Its step scatters from glass to glass by 0.6 to 1.2 V, depending on the layer, so only the mean of many is a prediction. A state's shares are as the DFT code divides it among the atoms, and another division would give other shares.", "zero_of_the_shifts": "The blank only adds HfO₂ to HfO₂, which should shift nothing, yet its vacuum step lies 0.26 ± 0.05 V from that of the stack with no layer, for an unknown cause. So the zero of these shifts is unsure by about that much, and those from the blank were mostly more negative than the measured ones.", "threshold_shift_of_all_cells_V": {"mean": -0.318, "standard_error": 0.074, "cells": 126, "mean_from_the_stack_with_no_layer": -0.05}, "r2SCAN": {"vacuum_step_hafnia_less_silica_eV": -2.098, "slab_gap_eV": 1.875, "highest_filled_state_shares": {"Si": 0.03, "O": 0.96, "Hf": 0.0, "Y": 0.01, "V": 0.0}, "lowest_empty_state_shares": {"Si": 0.0, "O": 0.23, "Hf": 0.04, "Y": 0.0, "V": 0.72}, "threshold_shift_V": 0.619, "largest_force_left_eV_per_angstrom": 0.07, "dopants": {"V": {"effective_coordination_number": 3.81, "oxygen_bond_angstrom": 1.724, "share_of_its_oxygens_on_Si": 0.12, "share_of_its_oxygens_on_Hf": 0.62}, "Y": {"effective_coordination_number": 4.85, "oxygen_bond_angstrom": 2.253, "share_of_its_oxygens_on_Si": 0.58, "share_of_its_oxygens_on_Hf": 0.42}}, "Si_O_Si_bridges": 43, "oxygens_on_one_Si": 10, "O_O_bonds": 0}, "structure_from_the_learned_potentials": {"cell_angstrom": [10.5, 10.5, 30.0], "elements": "Si O Si O O O O O O Si O O Si O O O Si O O O Si O O O Si O O O O O Si O Si Si Si Si Si Si O O O O O Si Si O O O Si O O Si O Si Si O O Si O Si O O O O Si O O O O O Si O O Hf O O O O O O O O Hf Hf O Hf O O Hf O O O O O O O O O Hf Hf Hf Hf Hf Hf Hf O Hf O O O O O Hf Hf Hf Hf O O O Hf O O O Hf O O O Hf O O O O O Hf Hf O O O O Hf O Hf O O Y V O O O O O O V V O O O O O V V V O Y O O O O O O", "tags": "00101001100001000111111100000101000011100011011011010110011001000110111021122122111211212121211222121211122111121121221122221122221212211212122111111111111111111111111111", "positions_angstrom": [[4.132, 8.754, 5.997], [2.688, 8.373, 5.295], [0.963, 4.034, 16.238], [7.721, 10.191, 6.358], [1.852, 2.79, 16.967], [3.812, 10.216, 6.605], [1.936, 1.716, 6.115], [3.833, 3.476, 10.01], [3.942, 9.47, 12.247], [5.612, 3.394, 6.709], [0.353, 2.418, 8.205], [10.269, 0.332, 6.711], [8.254, 7.881, 8.532], [9.289, 2.764, 10.375], [8.756, 3.938, 7.967], [3.432, 5.638, 8.415], [9.342, 2.672, 8.798], [1.74, 1.871, 10.556], [3.954, 6.899, 12.653], [6.372, 3.424, 10.841], [4.171, 8.013, 11.541], [5.661, 5.634, 9.788], [5.693, 3.848, 13.291], [1.395, 6.047, 9.857], [0.407, 1.832, 6.667], [3.043, 1.366, 8.384], [9.001, 9.326, 8.515], [4.945, 4.82, 6.285], [0.233, 7.231, 5.616], [3.085, 5.355, 17.851], [9.237, 6.753, 6.055], [3.294, 7.828, 10.131], [8.638, 3.799, 6.34], [2.546, 6.866, 9.04], [3.883, 5.871, 6.86], [1.753, 7.31, 6.142], [1.069, 5.72, 11.415], [5.587, 2.458, 14.273], [4.214, 1.064, 10.798], [9.83, 2.774, 5.839], [2.514, 5.866, 5.965], [5.71, 3.415, 8.313], [0.171, 2.358, 12.568], [1.246, 1.288, 11.986], [7.04, 8.724, 6.139], [4.337, 2.981, 15.173], [0.786, 7.242, 12.002], [8.46, 1.379, 8.32], [5.344, 4.033, 9.737], [1.428, 8.713, 14.201], [4.424, 7.41, 6.885], [6.887, 4.15, 12.195], [5.634, 8.903, 5.335], [6.58, 6.65, 10.692], [9.661, 3.39, 11.818], [9.16, 6.843, 7.678], [8.917, 5.226, 5.627], [3.213, 1.968, 9.885], [7.913, 7.202, 9.944], [3.354, 1.25, 6.816], [6.888, 8.104, 7.66], [10.182, 4.882, 11.537], [7.098, 3.296, 6.043], [4.581, 2.198, 6.304], [8.854, 0.055, 7.47], [9.353, 8.658, 13.198], [5.166, 1.196, 13.321], [1.863, 7.658, 7.762], [7.007, 5.753, 11.989], [5.731, 7.962, 11.052], [4.028, 0.576, 12.339], [8.114, 7.74, 5.392], [9.088, 1.508, 24.651], [6.48, 8.396, 19.234], [8.001, 5.013, 21.102], [6.279, 1.506, 24.701], [9.088, 5.01, 24.648], [7.976, 8.494, 21.026], [1.349, 3.257, 22.889], [3.844, 8.506, 24.652], [2.642, 8.476, 21.13], [10.47, 5.198, 20.71], [1.31, 5.443, 19.054], [10.383, 10.255, 24.278], [4.641, 5.882, 15.747], [4.042, 3.341, 20.598], [3.839, 1.513, 24.647], [2.528, 7.261, 19.155], [7.716, 1.507, 23.178], [5.207, 5.08, 20.932], [3.88, 6.756, 22.692], [1.854, 0.304, 16.05], [9.094, 8.508, 24.651], [0.094, 7.096, 19.08], [7.564, 5.358, 15.576], [3.836, 5.01, 24.652], [6.278, 5.006, 24.702], [3.874, 3.264, 22.692], [6.68, 4.941, 19.534], [5.133, 6.757, 24.278], [3.86, 7.458, 17.453], [2.467, 5.008, 23.176], [9.602, 3.324, 20.503], [9.197, 6.78, 20.603], [3.991, 6.767, 20.627], [6.599, 3.257, 22.888], [10.386, 6.757, 24.273], [2.14, 4.882, 12.233], [0.015, 1.362, 20.38], [8.026, 1.543, 20.893], [10.36, 9.57, 18.878], [9.125, 3.256, 22.694], [3.716, 3.744, 16.929], [1.58, 1.648, 18.964], [7.716, 5.007, 23.177], [3.818, 10.026, 20.472], [9.128, 10.256, 22.694], [1.029, 5.008, 24.699], [8.414, 3.675, 18.926], [9.194, 10.245, 20.504], [1.028, 1.506, 24.705], [6.285, 8.508, 24.703], [6.602, 10.256, 22.886], [5.128, 3.257, 24.276], [2.724, 5.001, 20.822], [5.25, 8.441, 20.854], [6.604, 6.758, 22.891], [5.136, 10.255, 24.276], [1.352, 10.258, 22.889], [3.878, 10.254, 22.695], [2.209, 10.138, 19.227], [9.128, 6.758, 22.691], [5.392, 0.626, 19.932], [2.471, 8.508, 23.178], [2.465, 1.508, 23.178], [10.352, 1.337, 17.677], [5.973, 3.008, 19.968], [1.355, 6.759, 22.884], [10.278, 3.104, 15.573], [10.379, 3.256, 24.278], [0.078, 8.592, 21.072], [7.72, 8.507, 23.179], [1.035, 8.506, 24.701], [7.64, 10.144, 19.157], [8.066, 3.254, 16.598], [0.327, 1.3, 16.052], [2.184, 4.632, 15.377], [3.877, 8.757, 15.699], [2.902, 1.539, 20.941], [7.739, 6.72, 19.17], [3.548, 2.708, 18.709], [6.862, 1.724, 17.82], [6.252, 5.913, 16.408], [1.029, 8.6, 19.613], [8.282, 3.504, 12.672], [6.059, 4.465, 17.508], [6.922, 2.315, 15.1], [0.924, 3.436, 19.452], [0.622, 10.289, 11.885], [2.25, 9.124, 15.663], [6.783, 1.428, 19.433], [0.356, 8.741, 12.764], [2.593, 1.163, 12.911], [3.615, 5.102, 13.69], [6.317, 7.513, 17.006], [5.186, 6.573, 18.975], [4.585, 9.029, 18.505], [0.327, 5.026, 17.312], [9.742, 0.488, 15.243], [1.848, 8.078, 16.906]]}, "structure_after_r2SCAN": {"cell_angstrom": [10.5, 10.5, 30.0], "elements": "Si O Si O O O O O O Si O O Si O O O Si O O O Si O O O Si O O O O O Si O Si Si Si Si Si Si O O O O O Si Si O O O Si O O Si O Si Si O O Si O Si O O O O Si O O O O O Si O O Hf O O O O O O O O Hf Hf O Hf O O Hf O O O O O O O O O Hf Hf Hf Hf Hf Hf Hf O Hf O O O O O Hf Hf Hf Hf O O O Hf O O O Hf O O O Hf O O O O O Hf Hf O O O O Hf O Hf O O Y V O O O O O O V V O O O O O V V V O Y O O O O O O", "tags": "00101001100001000111111100000101000011100011011011010110011001000110111021122122111211212121211222121211122111121121221122221122221212211212122111111111111111111111111111", "positions_angstrom": [[4.132, 8.754, 5.997], [2.688, 8.373, 5.295], [0.664, 4.112, 16.171], [7.721, 10.191, 6.358], [1.543, 2.908, 16.955], [3.812, 10.216, 6.605], [1.936, 1.716, 6.115], [3.8, 3.49, 9.996], [3.908, 9.472, 12.259], [5.612, 3.394, 6.709], [0.353, 2.418, 8.205], [10.269, 0.332, 6.711], [8.254, 7.881, 8.532], [9.252, 2.754, 10.375], [8.756, 3.938, 7.967], [3.432, 5.638, 8.415], [9.342, 2.672, 8.798], [1.692, 1.904, 10.536], [3.916, 6.89, 12.635], [6.317, 3.429, 10.842], [4.149, 8.02, 11.542], [5.641, 5.643, 9.778], [5.572, 3.877, 13.263], [1.348, 6.064, 9.812], [0.407, 1.832, 6.667], [3.043, 1.366, 8.384], [9.001, 9.326, 8.515], [4.945, 4.82, 6.285], [0.233, 7.231, 5.616], [2.728, 5.528, 17.8], [9.237, 6.753, 6.055], [3.275, 7.828, 10.138], [8.638, 3.799, 6.34], [2.546, 6.866, 9.04], [3.883, 5.871, 6.86], [1.753, 7.31, 6.142], [0.925, 5.78, 11.347], [5.413, 2.536, 14.294], [4.146, 1.084, 10.829], [9.83, 2.774, 5.839], [2.514, 5.866, 5.965], [5.71, 3.415, 8.313], [0.124, 2.428, 12.56], [1.153, 1.324, 11.946], [7.04, 8.724, 6.139], [4.163, 3.112, 15.174], [0.628, 7.315, 11.894], [8.46, 1.379, 8.32], [5.313, 4.043, 9.721], [1.176, 8.784, 14.125], [4.424, 7.41, 6.885], [6.805, 4.159, 12.198], [5.634, 8.903, 5.335], [6.557, 6.658, 10.684], [9.579, 3.425, 11.804], [9.16, 6.843, 7.678], [8.917, 5.226, 5.627], [3.175, 1.983, 9.879], [7.897, 7.208, 9.947], [3.354, 1.25, 6.816], [6.888, 8.104, 7.66], [10.043, 4.931, 11.478], [7.098, 3.296, 6.043], [4.581, 2.198, 6.304], [8.854, 0.055, 7.47], [9.144, 8.705, 13.069], [5.005, 1.242, 13.387], [1.863, 7.658, 7.762], [6.958, 5.756, 11.985], [5.708, 7.964, 11.063], [3.931, 0.578, 12.356], [8.114, 7.74, 5.392], [8.68, 1.692, 24.628], [6.106, 8.582, 19.249], [7.624, 5.202, 21.081], [5.871, 1.689, 24.678], [8.681, 5.194, 24.625], [7.584, 8.68, 20.994], [0.941, 3.44, 22.866], [3.437, 8.69, 24.629], [2.232, 8.655, 21.098], [10.097, 5.38, 20.678], [0.946, 5.6, 18.989], [9.976, 10.438, 24.254], [4.282, 5.982, 15.723], [3.683, 3.523, 20.584], [3.432, 1.696, 24.624], [2.163, 7.432, 19.123], [7.309, 1.691, 23.155], [4.826, 5.27, 20.935], [3.472, 6.94, 22.669], [1.519, 0.435, 15.934], [8.687, 8.692, 24.628], [-0.27, 7.256, 19.052], [7.256, 5.496, 15.546], [3.428, 5.194, 24.629], [5.87, 5.19, 24.679], [3.466, 3.447, 22.669], [6.296, 5.138, 19.525], [4.726, 6.941, 24.255], [3.516, 7.615, 17.43], [2.06, 5.192, 23.153], [9.214, 3.508, 20.488], [8.829, 6.958, 20.583], [3.596, 6.942, 20.609], [6.192, 3.441, 22.865], [9.978, 6.941, 24.25], [1.976, 4.964, 12.212], [-0.376, 1.542, 20.37], [7.627, 1.726, 20.878], [9.938, 9.719, 18.853], [8.718, 3.44, 22.671], [3.39, 3.918, 16.876], [1.225, 1.849, 18.954], [7.308, 5.191, 23.154], [3.422, 10.2, 20.436], [8.72, 10.439, 22.671], [0.622, 5.191, 24.676], [8.056, 3.875, 18.908], [8.809, 10.447, 20.489], [0.621, 1.69, 24.682], [5.878, 8.692, 24.68], [6.195, 10.44, 22.863], [4.721, 3.441, 24.252], [2.339, 5.169, 20.768], [4.857, 8.632, 20.848], [6.196, 6.942, 22.868], [4.728, 10.439, 24.253], [0.945, 10.441, 22.866], [3.471, 10.438, 22.672], [1.8, 10.313, 19.204], [8.721, 6.942, 22.668], [4.952, 0.848, 19.871], [2.064, 8.692, 23.155], [2.057, 1.691, 23.155], [10.045, 1.462, 17.669], [5.62, 3.209, 19.981], [0.947, 6.943, 22.861], [9.969, 3.182, 15.522], [9.972, 3.44, 24.255], [-0.309, 8.783, 21.054], [7.313, 8.691, 23.156], [0.628, 8.689, 24.678], [7.235, 10.36, 19.155], [7.798, 3.468, 16.606], [-0.031, 1.385, 16.024], [1.917, 4.674, 15.322], [3.569, 8.887, 15.683], [2.508, 1.721, 20.914], [7.372, 6.911, 19.162], [3.19, 2.932, 18.706], [6.482, 1.966, 17.816], [5.914, 6.062, 16.342], [0.63, 8.778, 19.582], [8.205, 3.514, 12.673], [5.736, 4.673, 17.494], [6.741, 2.42, 15.134], [0.505, 3.612, 19.404], [0.452, 10.359, 11.822], [1.936, 9.254, 15.602], [6.383, 1.612, 19.407], [0.154, 8.799, 12.658], [2.47, 1.125, 12.893], [3.454, 5.118, 13.642], [5.938, 7.631, 16.982], [4.818, 6.755, 18.983], [4.214, 9.195, 18.491], [0.006, 5.127, 17.224], [9.356, 0.538, 15.303], [1.506, 8.233, 16.859]]}, "run_times": ["melt and quench of 2 cells with the learned potential PET-MAD, 64 runs (170 atoms): 2,615 to 6,395 s each on 4 vCPUs (AMD EPYC, Intel Xeon).", "r²SCAN relaxation, 128 runs (170 atoms): 99 to 728 s each on 16 vCPUs (AMD EPYC, Intel Xeon).", "HSE06 single point, 4 runs (170 atoms): 606 to 1,028 s each on 16 vCPUs (AMD EPYC, Intel Xeon)."]}